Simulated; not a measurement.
{"material": "P6/mmm ScB₂(10-11) on Pmmn Ag₃Sn(001)", "family": "joints between two conductors", "design": {"substrate": "Ag3Sn", "film": "ScB2", "fit": 1}, "method": "One abrupt interface between two stoichiometric slabs in vacuum, at 0 K, with the film strained to the substrate. Indices are on the axes of each space group's standard setting. Each crystal was relaxed beforehand in r²SCAN+rVV10 in VASP. The learned potential PET-MAD ranked its faces and endings, and with D3 chose the arrangement, and but for magnetic metals and some other magnets set the film's thinning and inner displacements and each slab's far face, which DFT holds as they are. r²SCAN+rVV10 in our DFT code (PAW, 480 eV, dipole correction) relaxed up to 6 Å on each side of the interface, and the same atoms of each slab alone, for up to three pairs of endings. The values are those of the pair with the highest work of separation less the cost of its two cuts, which is the potential's less what the bare slabs gain in DFT.", "check_against_measurements": {"summary": "The works were compared with published values for 30 pairs. The 6 pairs of solid elements, whose values rest on estimated surface energies, were 0.27 J/m² off (root mean square), but the 24 of a metal on a carbide, nitride or boride, mostly measured as liquid drops and then raised by 28% (the median by which the solid metals' calculated surface energies exceed their liquids' measured surface tensions), were 1.3 J/m² too high on average, and their differences hardly beat predicting none (1.15 against 1.26 J/m²). The work functions of 41 faces, nearly all of elements, were 0.31 eV off, and 0.11 eV too low on average. Works between other compounds, and the distance, are unchecked. About a fifth of the library was added after this comparison: most of its magnets, ordered alloys and semimetals, every crystal of over 24 atoms, and those with Pr, Nd or a noble gas.", "properties": {"work of separation": {"bar": "missed, with an error in a change of 1.18 J/m², against a bar of 0.45 and 1.44 for predicting no change", "least_change_taken_as_resolved": "1.45 J/m²"}, "contact potential": {"bar": "missed, with an error in a change of 0.41 eV, against a bar of 0.30 and 0.82 for predicting no change", "least_change_taken_as_resolved": "0.45 eV"}}}, "warnings": ["Nothing tests how far the two crystals would react in time, or whether this interface could be grown. Other faces, endings or oxygen contents can give very different values."], "substrate": {"formula": "Ag3Sn", "space_group": "Pmmn", "lattice_lengths_A": [4.764, 6.022, 5.165], "face": "(001)", "cells_in_the_ending": 1, "outer_planes_before_relaxing": "AgSn, Ag₂ at 0.9 Å, Ag₂ at 2.6 Å", "on_the_relaxed_bare_face": "each element's outermost atom lies at a depth of 0.0 Å for Sn and 0.3 Å for Ag", "bare_work_function_eV": 4.42}, "film": {"formula": "ScB2", "space_group": "P6/mmm", "lattice_lengths_A": [3.143, 3.143, 3.53], "face": "(10-11)", "cells_in_the_ending": 1, "outer_planes_before_relaxing": "B, Sc at 0.4 Å, B at 0.7 Å, B at 2.2 Å", "on_the_relaxed_bare_face": "each element's outermost atom lies at a depth of 0.0 Å for B and 0.1 Å for Sc", "note": "The lattice lengths are the unstrained crystal's, and the bare levels the strained film's.", "bare_work_function_eV": 3.87}, "fit": "4 cells of ScB₂(10-11) on 2 of Ag₃Sn(001), with [2-1-1-3] along [100], in 57.4 Å² and 120 atoms; the film is strained by +3.5% and −1.1% in the plane and −0.1% along its normal", "values": {"work_of_separation_J_per_m2": 1.89, "shortest_distance_across_A": 2.3, "contact_potential_eV": -0.54}, "standard_errors": {}, "definitions": {"work_of_separation_J_per_m2": "The energy to part the interface into two relaxed slabs, with the film still strained.", "shortest_distance_across_A": "The shortest distance between an atom of the substrate and one of the film.", "contact_potential_eV": "The film's work function less the substrate's, on the bare faces that join."}, "search": ["the learned potential PET-MAD, with D3's dispersion, relaxed 32 placings, and has a work of separation of 2.21 J/m² for this one", "Ag₃Sn ends, before relaxing and in one cell of its face, in AgSn, Ag₂ at 0.9 Å, Ag₂ at 2.6 Å", "ScB₂ ends, before relaxing and in one cell of its face, in B, Sc at 0.4 Å, B at 0.7 Å, B at 2.2 Å"], "other_endings": [], "bonding": "shortest distance across 2.30 Å (B–Ag, the film's atom first); contacts within 1.17 times their covalent radii and 0.7 Å of both atoms' shortest: B–Ag 5.2 per nm² at 2.30–2.54 Å, B–Sn 1.7 per nm² at 2.38 Å, Sc–Sn 3.5 per nm² at 2.90–2.95 Å, Sc–Ag 10.5 per nm² at 2.92–3.23 Å", "structure": {"cell_A": [[4.764, 0.0, 0.0], [0.0, 12.043, 0.0], [0.0, 0.0, 40.32]], "symbols": "Sn Ag Ag Ag Ag Ag Ag Sn Sn Ag Ag Ag Ag Ag Ag Sn Sn Ag Ag Ag Ag Ag Ag Sn Sn Ag Ag Ag Ag Ag Ag Sn Sn Ag Ag Ag Ag Ag Ag Sn Sn Ag Ag Ag Ag Ag Ag Sn B Sc B B Sc B B Sc B B Sc B B Sc B B Sc B B Sc B B Sc B B Sc B B Sc B B Sc B B Sc B B Sc B B Sc B B Sc B B Sc B B Sc B B Sc B B Sc B B Sc B B Sc B B Sc B B Sc B B Sc B", "substrate_atoms": 48, "positions_from_the_learned_potential_A": [[2.38, 0.0, 6.76], [2.38, 3.01, 6.99], [0.0, 1.47, 7.63], [0.0, 4.55, 7.64], [2.38, 1.47, 9.38], [2.38, 4.54, 9.39], [4.76, 12.04, 10.19], [4.76, 3.01, 10.24], [2.38, 0.0, 11.97], [2.38, 3.01, 11.99], [0.0, 1.5, 12.84], [0.0, 4.52, 12.84], [2.38, 1.51, 14.52], [2.38, 4.52, 14.52], [0.0, 0.0, 15.37], [0.0, 3.01, 15.39], [2.42, 0.06, 17.18], [2.38, 2.95, 17.35], [0.06, 1.41, 18.18], [4.71, 4.54, 17.92], [2.56, 1.13, 20.16], [2.19, 4.61, 19.9], [0.26, 11.78, 20.64], [4.52, 3.18, 20.34], [2.38, 6.02, 6.76], [2.38, 9.03, 6.99], [0.0, 7.49, 7.63], [0.0, 10.57, 7.64], [2.38, 7.5, 9.38], [2.38, 10.57, 9.39], [4.76, 6.02, 10.19], [4.76, 9.03, 10.24], [2.38, 6.02, 11.97], [2.38, 9.03, 11.99], [0.0, 7.53, 12.84], [0.0, 10.54, 12.84], [2.38, 7.53, 14.52], [2.38, 10.54, 14.52], [0.0, 6.02, 15.37], [0.0, 9.03, 15.39], [2.35, 5.96, 17.12], [2.38, 9.07, 17.05], [4.7, 7.56, 17.85], [0.08, 10.55, 17.98], [2.27, 7.53, 19.51], [2.5, 10.38, 19.6], [4.65, 6.11, 20.35], [4.62, 8.85, 20.55], [1.96, 0.77, 33.56], [0.77, 2.92, 33.47], [3.08, 2.08, 33.11], [4.17, 1.68, 31.65], [1.73, 0.84, 31.22], [0.5, 3.01, 30.93], [1.51, 2.63, 29.48], [3.87, 1.79, 29.13], [1.44, 0.94, 28.77], [2.46, 0.57, 27.34], [1.24, 2.73, 26.99], [3.58, 1.89, 26.63], [4.6, 1.51, 25.21], [2.18, 0.67, 24.85], [0.96, 2.84, 24.49], [2.0, 2.46, 23.06], [4.33, 1.6, 22.75], [1.89, 0.78, 22.46], [3.15, 3.78, 33.56], [1.96, 5.93, 33.47], [4.27, 5.09, 33.11], [0.6, 4.69, 31.65], [2.92, 3.85, 31.22], [1.69, 6.02, 30.93], [2.7, 5.64, 29.48], [0.29, 4.8, 29.13], [2.63, 3.95, 28.77], [3.66, 3.58, 27.34], [2.43, 5.75, 26.98], [0.01, 4.9, 26.63], [1.04, 4.52, 25.2], [3.39, 3.68, 24.86], [2.15, 5.85, 24.48], [3.2, 5.46, 23.06], [0.8, 4.62, 22.72], [3.09, 3.78, 22.45], [4.34, 6.79, 33.56], [3.15, 8.94, 33.47], [0.7, 8.1, 33.11], [1.79, 7.7, 31.65], [4.11, 6.86, 31.22], [2.88, 9.03, 30.93], [3.89, 8.66, 29.48], [1.48, 7.81, 29.13], [3.82, 6.96, 28.77], [0.08, 6.59, 27.34], [3.61, 8.76, 26.98], [1.2, 7.91, 26.63], [2.22, 7.53, 25.18], [4.57, 6.69, 24.87], [3.32, 8.86, 24.49], [4.38, 8.47, 23.11], [1.97, 7.62, 22.61], [4.31, 6.77, 22.52], [0.77, 9.8, 33.56], [4.34, 11.96, 33.47], [1.89, 11.11, 33.11], [2.98, 10.71, 31.65], [0.54, 9.87, 31.22], [4.07, 12.04, 30.93], [0.32, 11.67, 29.48], [2.67, 10.82, 29.13], [0.25, 9.98, 28.77], [1.27, 9.6, 27.34], [0.04, 11.76, 26.98], [2.39, 10.92, 26.63], [3.41, 10.54, 25.19], [0.99, 9.7, 24.86], [4.51, 11.87, 24.49], [0.79, 11.49, 23.05], [3.13, 10.65, 22.67], [0.72, 9.78, 22.52]], "relaxed_positions_A": [[2.38, 0.0, 6.76], [2.38, 3.01, 6.99], [0.0, 1.47, 7.63], [0.0, 4.55, 7.64], [2.38, 1.47, 9.38], [2.38, 4.54, 9.39], [4.76, 12.04, 10.19], [4.76, 3.01, 10.24], [2.38, 0.0, 11.97], [2.38, 3.01, 11.99], [0.0, 1.5, 12.84], [0.0, 4.52, 12.84], [2.38, 1.51, 14.52], [2.38, 4.52, 14.52], [0.0, 0.0, 15.37], [0.0, 3.01, 15.39], [2.43, 0.07, 17.19], [2.38, 2.95, 17.32], [0.07, 1.44, 18.21], [4.7, 4.55, 17.93], [2.56, 1.15, 20.19], [2.19, 4.58, 19.83], [0.25, 11.78, 20.62], [4.52, 3.21, 20.37], [2.38, 6.02, 6.76], [2.38, 9.03, 6.99], [0.0, 7.49, 7.63], [0.0, 10.57, 7.64], [2.38, 7.5, 9.38], [2.38, 10.57, 9.39], [4.76, 6.02, 10.19], [4.76, 9.03, 10.24], [2.38, 6.02, 11.97], [2.38, 9.03, 11.99], [0.0, 7.53, 12.84], [0.0, 10.54, 12.84], [2.38, 7.53, 14.52], [2.38, 10.54, 14.52], [0.0, 6.02, 15.37], [0.0, 9.03, 15.39], [2.34, 5.97, 17.14], [2.39, 9.07, 17.03], [4.71, 7.57, 17.87], [0.1, 10.57, 17.96], [2.29, 7.56, 19.52], [2.52, 10.42, 19.57], [4.68, 6.14, 20.38], [4.66, 8.89, 20.54], [1.94, 0.77, 33.61], [0.75, 2.92, 33.52], [3.06, 2.08, 33.16], [4.15, 1.68, 31.7], [1.72, 0.84, 31.27], [0.48, 3.01, 30.98], [1.5, 2.63, 29.53], [3.85, 1.79, 29.18], [1.42, 0.94, 28.82], [2.45, 0.57, 27.39], [1.22, 2.73, 27.02], [3.57, 1.88, 26.68], [4.6, 1.5, 25.25], [2.18, 0.65, 24.89], [0.96, 2.83, 24.53], [2.01, 2.43, 23.11], [4.33, 1.6, 22.77], [1.9, 0.76, 22.51], [3.13, 3.78, 33.61], [1.94, 5.93, 33.52], [4.25, 5.09, 33.16], [0.58, 4.69, 31.7], [2.91, 3.85, 31.27], [1.68, 6.02, 30.98], [2.69, 5.64, 29.53], [0.28, 4.8, 29.18], [2.61, 3.95, 28.82], [3.64, 3.58, 27.39], [2.42, 5.74, 27.02], [0.0, 4.9, 26.68], [1.04, 4.51, 25.25], [3.38, 3.67, 24.9], [2.15, 5.84, 24.52], [3.23, 5.44, 23.13], [0.8, 4.6, 22.75], [3.12, 3.76, 22.51], [4.32, 6.79, 33.61], [3.14, 8.94, 33.52], [0.68, 8.1, 33.16], [1.77, 7.7, 31.7], [4.1, 6.86, 31.27], [2.87, 9.03, 30.98], [3.88, 8.66, 29.53], [1.47, 7.81, 29.18], [3.8, 6.96, 28.82], [0.07, 6.59, 27.39], [3.6, 8.75, 27.01], [1.19, 7.91, 26.67], [2.22, 7.52, 25.23], [4.58, 6.67, 24.91], [3.32, 8.85, 24.52], [4.39, 8.45, 23.16], [1.97, 7.6, 22.63], [4.33, 6.74, 22.57], [0.75, 9.8, 33.61], [4.33, 11.96, 33.52], [1.87, 11.11, 33.16], [2.96, 10.71, 31.7], [0.52, 9.87, 31.27], [4.06, 12.04, 30.98], [0.31, 11.67, 29.53], [2.66, 10.82, 29.18], [0.23, 9.97, 28.82], [1.26, 9.6, 27.39], [0.03, 11.76, 27.02], [2.37, 10.92, 26.67], [3.4, 10.54, 25.23], [1.0, 9.69, 24.9], [4.51, 11.86, 24.52], [0.79, 11.48, 23.09], [3.12, 10.64, 22.68], [0.73, 9.76, 22.59]], "largest_force_eV_per_A": 0.022}, "run_times": ["structure search with the learned potential PET-MAD and D3 (120 atoms): 122 s on 16 vCPUs (Intel Xeon).", "r²SCAN+rVV10 relaxation of a slab in our DFT code, 3 runs (48 to 120 atoms): 74 to 496 s each on 16 vCPUs (Intel Xeon).", "r²SCAN+rVV10 single point of a slab in our DFT code, 3 runs (48 to 120 atoms): 129 to 664 s each on 16 vCPUs (Intel Xeon)."]}